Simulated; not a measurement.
{"film": "amorphous In–Ga–Zn oxide (In:Ga:Zn = 5:1:3)", "defect": "one added H", "method": "Plane-wave PAW DFT in VASP 6.6.1, with the potentials In_d, Ga_d_GW, Zn, O and H, at 450 eV, in a periodic amorphous cell of about 72 metal atoms, made self-consistent at the one k-point (¼, ¼, ¼). Each run begins with a rough one in PBEsol, which in a charged cell gives a BRMIX warning, as it starts from neutral atoms. Every run is a single point at a structure that r²SCAN relaxed in our DFT code, in a cell that a learned potential had quenched. A defect's structure is a minimum from a search about one site. It needn't be the lowest there, nor its charge the stable one. The cell has one defect for about 100 O, and a uniform background cancels any charge. Its O are matched to the perfect film's by the least movement, which also names any vacant site, and a distance from the defect is from the nearest of that site and its H. r²SCAN and LAK are meta-GGAs, and HSE06 is a screened hybrid. A shift is a core electron's binding energy, as XPS sees it, less its element's mean in the perfect cell. An initial-state shift has no hole, and is that of the depth of r²SCAN's 1s level, for the metals too. A shift with the hole comes from the cost in total energy of taking an electron from one atom's O 1s, In 3d, Ga 2p or Zn 2p shell and out of the cell, while the valence electrons relax, without spin, and the atoms and the other core electrons are held. That cost less the 1s level's depth is set against its mean over eight O, or two atoms of that metal, drawn at random from the perfect cell, and the difference is added to the initial-state shift. A defect's cell is aligned with the perfect one on the levels of the half of the atoms that lie furthest from the defect. The atoms described are any hydroxyl's O, the nearest metal to any H on metal and, where electrons are trapped, the nearby metal or pair of metals whose spheres gain most s electrons in r²SCAN. Beside an H, those must also match the metals that hold the electrons in our DFT code. If that leaves no O or no metal, the most changed one is added, which is that within 4 Å whose 1s level the defect moves most, up or down. In, Ga and Zn count as bonded to O within 2.65, 2.35 and 2.5 Å, and to H within 2.45, 2.2 and 2.25, and H to O within 1.3.", "film's_making": "The film is modelled by 6 cubic, periodic and stoichiometric cells of 168 atoms, with no surface and no hydrogen of their own. A learned potential cooled each from a melt, at 10 K/ps from 1,900 to 700 K, at no pressure. 2 more of this film's cells were dropped for beginning to crystallise. r²SCAN relaxed the cells to zero pressure, though a cube keeps a shear stress of about 1 GPa, and aged them: it put a vacancy (neutral, and +2) or a proton at each O, or a hydride beside each metal atom, relaxed, undid that and relaxed again, and kept any form that was over 0.04 eV lower with no O–O or metal–metal bond. A wider search can still find lower ones. A sputtered or ALD film isn't made so, and its structure may differ.", "known_errors": "An initial-state shift can have the wrong sign beside a defect: in our first 450 or so defects, r²SCAN's hole added 0.4 to 1.0 eV at a hydroxyl, and took 0.3 to 1.0 eV from a metal with trapped electrons, 0.2 ± 0.1 from a hydride's metal and 0.1 ± 0.2 from an O beside a vacancy. Beside a charged defect that was alone, with no free carriers, the shifts would be roughly 0.2 eV higher for each positive charge and lower for each negative one, which can be 100% of them, and that isn't added. The few drawn atoms leave the zero of the shifts with a hole unsure by about 0.04 eV, or 8% of a shift of 0.5 eV. In five defects' cells, a cutoff of 600 eV or four k-points moved r²SCAN's shifts by at most 0.01 eV, or 2% of their mean size. Between gases, such shifts were within about 5% of those of PySCF with all electrons, though each metal had only two or three gases. No larger cell was tried, and no second code has repeated a film.", "lab_check": "Against hydroxyls' measured O 1s shifts in eight crystalline hydroxides and oxyhydroxides, r²SCAN's were 14% (0.16 eV) off on average, mostly too small, which passes our bar of 25%. LAK's and HSE06's were 12% off. In amorphous InGaZnO₄, ZnGa₂O₄ and ZnAl₂O₄, seven separations of O 1s from a metal's line, less the same in that metal's own oxide, were 92% (0.23 eV) off in r²SCAN, which misses that bar, though the sources themselves scatter by 0.1 to 0.3 eV. The shifts of metal–metal bonds in GaSe and InSe had the right sign and were 33% too small, but are too few for a test. No shift at a vacancy or a hydride was checked.", "series": "XPS shifts: added H atoms in amorphous In–Ga–Zn oxide (In:Ga:Zn = 5:1:3)", "cell": {"name": "cell 1, site 110", "atoms_with_no_defect": "In40 Ga8 Zn24 O96", "side_Å": 12.89, "film's_density_g/cm³": 6.31}, "charge": "−1", "hydrogen_is": "a hydroxyl", "atoms_within_4_Å_of_the_defect_or_described_below,_by_their_numbers_in_this_cell,_xyz_in_Å": "H 168: 0.00 0.00 0.00; O 112: -0.57 -0.80 0.08; O 162: 1.07 1.45 0.52; In 6: 0.87 -2.23 -0.78; In 7: 1.61 0.07 2.04; In 16: -2.55 0.19 -0.50; In 33: -0.78 2.30 1.19; O 125: 2.52 -1.20 0.21; O 84: 0.54 -1.33 -2.71; O 110: -0.32 1.03 2.89; O 81: -2.62 1.12 1.55; O 95: 0.66 -1.62 2.90; Zn 66: -1.08 2.65 -1.83; O 114: 2.54 1.31 -1.85; Ga 45: 2.46 2.50 -0.24; Zn 52: -0.68 -2.86 2.23; O 142: -2.77 -0.94 -2.28; In 24: 1.31 0.52 -3.43; O 126: -1.06 -3.39 -1.33; Zn 49: 3.69 -0.03 -0.89; Zn 58: -1.28 -1.14 -3.45; O 119: -0.51 3.84 -0.26; O 83: 0.66 -3.76 0.89; In 2: -2.06 -0.01 3.36", "about_this_form": ["A wider search in r²SCAN has since found a lower form at this site and charge.", "In r²SCAN this form's highest filled level lies over the conduction edge or within 0.3 eV of it, so in a larger cell the band may take its electrons.", "Its H is bonded as at charge +1, and metals nearby trap the two further electrons. Except in Ga-rich films with no In, such forms nearly always lie over their site's form at +1 in HSE06, even with the Fermi level at the conduction edge.", "The film doesn't go back once this defect is undone, so its changes include a lasting rearrangement."], "atoms": [{"line": "O 1s of atom 112", "is": "a hydroxyl's O", "neighbours_(and_how_many_O_each_metal_has)": "In at 2.20 Å (6 O), In at 2.29 Å (5 O); H at 0.982 Å", "from_the_defect_Å": 0.98, "in_the_perfect_film": "Zn at 2.05 Å (6 O), In at 2.12 Å (6 O), In at 2.16 Å (6 O)", "moved_from_there_Å": 0.58, "initial-state_shift_in_r²SCAN_eV": 0.44, "of_which_the_change_from_the_perfect_film_eV": 1.17, "shift_with_the_hole_eV": {"r²SCAN": 0.91, "LAK": 1.05, "HSE06": 0.87}}, {"line": "In 3d of atom 16", "is": "a metal with a share of the trapped electrons", "neighbours": "O at 2.12, 2.23, 2.25, 2.25 and 2.29 Å; nearest metal Zn at 3.07 Å", "from_the_defect_Å": 2.61, "in_the_perfect_film": "O at 2.12, 2.15, 2.16, 2.17, 2.20 and 2.34 Å; nearest metal Zn at 2.86 Å", "moved_from_there_Å": 0.44, "s_electrons_gained_in_r²SCAN": 0.07, "initial-state_shift_in_r²SCAN_eV": 0.14, "of_which_the_change_from_the_perfect_film_eV": 0.74, "shift_with_the_hole_eV": {"r²SCAN": -0.43, "LAK": -0.46, "HSE06": -0.53}}], "other_atoms_within_4_Å": {"columns": "the atom (and its neighbours), its distance from the defect in Å, its initial-state shift in r²SCAN, and the change in that from the perfect film, in eV", "rows": ["O 162 (In2Ga, was In3Zn) 1.88 -0.07 0.31", "In 6 (6 O) 2.52 -0.02 0.17", "In 7 (6 O) 2.60 0.18 0.26", "In 33 (5 O, was 6 O) 2.70 0.20 0.36", "O 125 (In3Zn) 2.80 -0.07 -0.05", "O 84 (In3Zn) 3.07 0.15 -0.38", "O 110 (In4) 3.08 -0.16 0.32", "O 81 (In3Zn) 3.24 0.19 0.50", "O 95 (In2Zn) 3.38 -0.32 0.53", "Zn 66 (3 O, was 4 O) 3.40 0.81 0.62", "O 114 (InGaZn2, was In2Ga) 3.41 -0.54 -0.34", "Ga 45 (5 O, was 4 O) 3.51 -0.25 -0.07", "Zn 52 (5 O, was 6 O) 3.69 0.44 0.86", "O 142 (In2Zn, was In2Zn2) 3.71 -0.31 0.09", "In 24 (6 O, was 5 O) 3.71 0.24 -0.71", "O 126 (InGaZn2) 3.80 -0.01 0.30", "Zn 49 (5 O, was 4 O) 3.80 -0.38 -0.47", "Zn 58 (4 O) 3.85 0.03 0.01", "O 119 (In3Zn) 3.89 0.15 0.22", "O 83 (In2GaZn) 3.92 0.28 0.41", "In 2 (5 O) 3.95 0.12 0.36"]}, "initial-state_shifts_in_r²SCAN_of_the_cell's_95_O_other_than_a_hydroxyl's": {"mean_change_from_the_perfect_film_of_the_11_within_4_Å_eV": 0.17, "greatest_eV": {"here": 0.68, "at_the_same_sites_in_the_perfect_film": 1.18}, "number_over_+0.8_eV": {"here": 0, "at_the_same_sites_in_the_perfect_film": 2}}, "rough_addition_to_the_shifts_beside_the_defect_if_it_were_alone,_with_no_background_or_free_carriers,_as_a_point_charge_in_the_film's_calculated_static_permittivity_eV": -0.18, "mean_seconds_for_one_hole_on_16_vCPUs,_with_the_last_two_starting_from_r²SCAN's_orbitals": {"the start in PBEsol": 307, "r²SCAN": 614, "LAK": 736, "HSE06": 3394}, "run_times": ["r²SCAN ground state, with core levels and field gradients, in VASP, 2 runs (168 to 169 atoms): 641 to 720 s each on 16 vCPUs (AMD EPYC, Intel Xeon).", "single points with a core hole in r²SCAN, then LAK, then HSE06, in VASP, 2 runs (169 atoms): 4,401 to 5,705 s each on 16 vCPUs (AMD EPYC).", "LAK ground state, with core levels and field gradients, in VASP (169 atoms): 869 s on 16 vCPUs (AMD EPYC).", "HSE06 ground state, with core levels and field gradients, in VASP (169 atoms): 2,645 s on 16 vCPUs (AMD EPYC)."]}